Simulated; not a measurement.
{"formula": "LaCu3Rh4O12", "space_group": "Im-3", "property": "effective masses", "method": {"name": "r²SCAN without spin–orbit coupling or phonons, as the bare bands' conductivity masses, averaged over each edge's carriers at 300 K", "program": "The DFT code and BoltzTraP2 26.3.1", "known_error": "Our tests don't cover masses that fail their checks, or that are from a gap under 0.1 eV."}, "notes": ["Carrier masses, by BoltzTraP2 on the DFT code's bands in r²SCAN without spin–orbit coupling, whose gap is 0.05 eV. They are averaged over the carriers in all of a band edge's valleys at 300 K, with one relaxation time. Below, k is in the reciprocal axes of the conventional cell. The figures in these notes are only a guide, and aren't given as values.", "The remaining notes are on the crystal's structure and ground state.", "r²SCAN puts Cu's and Ag's filled d levels too high, so such a compound's gap is typically 0.8 to 1.5 eV too narrow, and can close."], "caution": "Some of these results are doubtful; see the notes after them.", "structure": {"cell": {"a": 7.447}, "sites": [["La", "2a", 0, 0, 0], ["Cu", "6b", 0, 0.5, 0.5], ["Rh", "8c", 0.25, 0.25, 0.25], ["O", "24g", 0, 0.1667, 0.3114]], "relaxed_in": "r²SCAN", "starting_structure": "a calculated one from the Alexandria database"}, "values": {"electron_mass_mₑ": null, "hole_mass_mₑ": null}, "ground_state": {"method": "r²SCAN", "program": "dft", "energy_above_hull_meV_per_atom": 0, "magnetic_order": "none"}, "notes_on_the_results": {"notes": ["Electrons, whose edge lies at a point near k = (0.53, 0, 0): 2.70 mₑ in all directions. Their density-of-states mass, with all bands and valleys, is 11.3 mₑ. At the edge's own wavevector, the next band lies 0.09 eV higher. Among the states within 0.1 eV of the edge, that vertical distance falls to zero.", "Holes, whose edge lies at Γ: 2.40 mₑ in all directions. Their density-of-states mass, with all bands and valleys, is 2.27 mₑ. At the edge's own wavevector, the next band lies 0.20 eV lower. Among the states within 0.1 eV of the edge, that vertical distance falls to about 0.12 eV.", "With a gap under 0.1 eV the masses are unsure, since a slight error in the levels could close it, or change a light mass greatly."]}, "run_times": {"this_property": ["r²SCAN single point with band energies, 2 runs (20 atoms, 6×6×6 k-mesh): 10 s (bands at 1 k-point) and 16 s (bands at 23 k-points) on 4 vCPUs (AMD EPYC).", "r²SCAN single point with band energies, 5 runs (20 atoms, 6×6×6 k-mesh): from 11 s (bands at 40 k-points) to 23 s (bands at 320 k-points) on 16 vCPUs (AMD EPYC), summing to 81 s.", "BoltzTraP2, band interpolation and Boltzmann transport (20 atoms, 7 bands, 409 irreducible k-points): 17 s on 4 vCPUs (AMD EPYC).", "Together these used 24 vCPU-minutes."]}}